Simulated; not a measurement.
{"formula": "Au2AgGa", "space_group": "P4/mmm", "property": "electric field gradients and quadrupole couplings", "method": {"name": "r²SCAN", "program": "dft", "known_error": "In our tests on 74 crystals, 83 quadrupole couplings of various elements lay typically 10% from the measured ones, and within 25% four times in five, though small ones can be far off."}, "notes": ["Spin–orbit coupling is left out, which can move the gradients at and beside Au. In our tests it moved some heavy elements' by next to nothing, and Bi's in Bi₂Se₃ by over half."], "caution": "Some of these results are doubtful; see the notes after them.", "structure": {"cell": {"a": 3.142, "c": 6.915}, "sites": [["Au", "2g", 0, 0, 0.2702], ["Ag", "1c", 0.5, 0.5, 0], ["Ga", "1d", 0.5, 0.5, 0.5]], "relaxed_in": "r²SCAN", "starting_structure": "a calculated one from the Alexandria database"}, "values": {"sites": null}, "ground_state": {"method": "r²SCAN", "program": "dft", "energy_above_hull_meV_per_atom": 87, "magnetic_order": "none"}, "notes_on_the_results": {"notes": ["The gradients are for atoms at rest. Vzz is the tensor's principal value of largest size, in 10²¹ V/m², and η its asymmetry. C_Q is the size of eQVzz/h, for ¹⁹⁷Au, which has spin 3/2 and Q = +547 mb (Stone, IAEA, INDC(NDS)-0833, 2021). None is given as a value, since a gradient at Au didn't settle.", "The gradient at Au didn't settle, since its Vzz of about +0.70 changes by 0.26 on a coarser mesh of k-points.", "Vzz at other sites: Ag +0.82, Ga −1.13.", "At another element's site that isn't called unsure, a coarser mesh of k-points may change the gradient by up to a quarter, or by 0.04 × 10²¹ V/m² where it is small."]}, "run_times": {"this_property": ["r²SCAN single point with electric field gradients (4 atoms, 14,256 k-points, 800 eV cutoff): 19 s on 16 vCPUs (AMD EPYC).", "r²SCAN single point with electric field gradients (4 atoms, 5,776 k-points, 800 eV cutoff): 60 s on 4 vCPUs (Intel Xeon).", "Together these used 9.1 vCPU-minutes."]}}